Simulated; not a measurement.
{"material": "amorphous HfSiO₄", "defect": "P in place of Hf", "method": "These results are calculated by density functional theory, in the hybrid HSE06 unless a key names another functional. The film is modelled by 6 periodic cells, with no surface, which were chosen from 8 for a low energy, a wide gap and few dangling bonds. First the learned potential PET-MAD-S 1.6 quenched them from the melt at about 70 K/ps, with springs to keep hot anions from pairing. r²SCAN then aged each by keeping whichever of over 100 local disturbances lowered it, and r²SCAN+rVV10 relaxed it to zero stress. Plain r²SCAN then relaxed its atoms once more. Each site is a random Hf atom of a cell. The film only relaxes about the defect, and isn't melted or annealed with it, so an impurity that was there during growth may be bonded otherwise. Our plane-wave PAW DFT code relaxed each charge at fixed volume and spin, first in r²SCAN (500 eV) from distorted starts and from the neighbouring charges' structures, and then in HSE06 (450 eV) from the best of those, at Γ. Spin–orbit coupling and zero-point motion are left out. Charged cells have Kumagai and Oba's correction, and vertical levels that of Gake et al., both in our own code, with the film's dielectric constants from perturbation theory in r²SCAN, at Γ in one to three of its cells.", "known_error": "In our tests, mostly on vacancies, H and main-group guests in oxides and nitrides, a site's thermodynamic level in HSE06 moved by 0.05 eV in VASP at the same structures (root mean square), by 0.2 in a cell four times as large, and by 0.2 with 60% more starts, which moved a mean of six sites by 0.1. Most hardly moved, and a few by 1 eV or more. Those starts moved HSE06's vertical levels by 0.4 eV, and formation energies in both HSE06 and r²SCAN by 0.2, apart from two sites in Si₃N₄. Where we compared them, HSE06's gaps of such cells lay from about 1.5 eV under measured ones (SiO₂ and AlN) to about 1 over (Nb₂O₅), so whether a level near an edge is in a real film's gap isn't settled.", "check_against_measurements": "In HSE06, eleven vertical levels in amorphous oxides were 0.9 eV from measured absorption, photoemission and detrapping energies (root mean square), which misses our bar of 0.6, though an absorption also has the attraction that these leave out. The error in a change was 1.2 eV, against 2.1 for predicting none. HSE06's thermodynamic levels in two silicate glasses failed against redox potentials in melts: under 80% of pairs were in order, and changes were worse than predicting none. A melt compensates each charge and these cells don't, and the errors follow the defect's charge, by about 1 eV for each unit.", "definitions": "A level is the Fermi level at which two relaxed charges are equal in energy, whatever barrier lies between them. A vertical level keeps the atoms of its first charge, and has no attraction between electron and hole. Each method's edges are its own highest filled and lowest empty levels of the same cell with nothing added. They can be tail states, and they and the film's own traps can lie on the miscoordinated atoms that a fast quench leaves. U is the level at which a charge gains an electron less that at which it loses one. It is given only at sites where every carrier is on or beside the defect, and the spin on the P changes in both steps with no bond between anions made or broken, so its mean needn't be the difference of the mean levels. A carrier counts as spread if under about half of it lies in a sphere of 15 atoms' volume. So small a cell can't hold a shallow, hydrogen-like state. A state with no unpaired electron is spin-restricted. Each method has its own state of each charge, which is the lowest that it found, except that one with a spread carrier has to be 0.7 eV lower to count, and one with a carrier trapped elsewhere 0.5 eV. Charges that weren't tried can be lower, as the film itself can trap further carriers. A bond is any contact within 0.45 Å of the covalent radii's sum that no third atom bridges at over 80°. Formation energies have the Fermi level at the method's own valence edge, and exchange atoms with black P and hcp Hf. They leave out what the glass itself gained, where undoing the defect shows a gain. If the P held all the change, its formal valence would be the charge plus 4. An atom's spin or share is that in its Voronoi cell.", "charges_tried": ["+1", "0", "−1"], "site": "5 of 6", "place_angstrom": [3.52, 7.93, 1.06], "bonds_of_the_Hf_that_was_there_in_r2scan": "O at 1.91, O at 1.99, O at 2.00, O at 2.05, O at 2.40, O at 2.77 Å", "the_host_cells_atoms_by_number_of_bonds_in_r2scan": {"Hf": {"5": 5, "6": 9, "7": 4}, "O": {"2": 40, "3": 29, "4": 3}, "Si": {"4": 18}}, "structure_before_relaxing_made_from_the_r2scan_host": {"lattice_angstrom": [[11.917, 0.089, -0.048], [0.1, 10.959, -0.023], [-0.044, -0.022, 11.707]], "positions_angstrom": {"Hf1": [8.77, 1.28, 11.3], "Hf2": [5.63, 10.28, 0.23], "Hf3": [7.26, 10.35, 9.0], "Hf4": [11.68, 1.98, 4.82], "Hf5": [3.83, 9.63, 4.35], "Hf6": [6.43, 8.06, 6.2], "Hf7": [4.87, 8.41, 9.19], "Hf8": [7.52, 6.52, 8.94], "Hf9": [10.15, 3.34, 2.2], "Hf10": [7.11, 8.44, 2.9], "Hf11": [7.24, 3.29, 9.19], "Hf12": [11.33, 5.19, 5.19], "Hf13": [0.29, 3.2, 10.49], "Hf14": [1.76, 10.79, 9.39], "Hf15": [8.92, 8.49, 11.28], "Hf16": [0.06, 0.48, 0.44], "Hf17": [10.35, 4.05, 7.98], "O18": [3.36, 3.97, 8.41], "O19": [3.06, 6.53, 9.05], "O20": [10.43, 0.71, 10.25], "O21": [10.52, 1.32, 3.08], "O22": [12.01, 10.23, 8.63], "O23": [5.75, 6.94, 8.07], "O24": [9.33, 9.65, 9.22], "O25": [10.73, 4.71, 10.14], "O26": [1.11, 6.04, 4.98], "O27": [8.04, 8.33, 4.79], "O28": [8.25, 10.84, 2.82], "O29": [1.53, 7.56, 7.08], "O30": [10.36, 8.79, 5.96], "O31": [9.82, 6.41, 4.9], "O32": [5.85, 2.89, 10.71], "O33": [8.52, 4.91, 8.46], "O34": [10.9, 3.3, 6.06], "O35": [6.68, 6.6, 2.67], "O36": [0.69, 7.6, 9.62], "O37": [2.1, 0.93, 7.92], "O38": [6.04, 6.36, 5.38], "O39": [10.88, 8.17, 11.49], "O40": [10.05, 0.55, 7.5], "O41": [5.52, 9.01, 1.8], "O42": [1.62, 1.9, 5.44], "O43": [7.21, 8.32, 9.88], "O44": [6.12, 0.85, 1.35], "O45": [4.07, 4.96, 10.86], "O46": [11.17, 2.48, 0.46], "O47": [8.79, 6.39, 10.75], "O48": [5.72, 9.12, 4.58], "O49": [7.51, 0.25, 7.24], "O50": [1.34, 0.48, 1.91], "O51": [11.59, 3.72, 3.56], "O52": [8.39, 8.41, 1.4], "O53": [8.7, 1.75, 5.4], "O54": [8.72, 2.66, 7.79], "O55": [5.89, 9.38, 7.68], "O56": [8.45, 2.06, 1.49], "O57": [3.17, 10.62, 5.87], "O58": [5.26, 4.59, 3.55], "O59": [1.71, 7.49, 0.34], "O60": [3.64, 10.64, 0.53], "O61": [10.53, 9.63, 3.43], "O62": [11.61, 11.06, 5.31], "O63": [3.98, 2.03, 6.62], "O64": [7.8, 10.4, 11.31], "O65": [11.17, 5.58, 7.12], "O66": [5.84, 3.29, 7.88], "O67": [8.3, 7.44, 7.07], "O68": [1.64, 4.57, 10.28], "O69": [4.63, 8.21, 11.17], "O70": [11.74, 2.81, 8.69], "O71": [3.7, 0.37, 3.22], "O72": [0.91, 9.76, 11.18], "O73": [3.19, 7.84, 5.03], "O74": [5.96, 4.7, 0.99], "O75": [5.39, 10.35, 9.91], "O76": [4.39, 4.5, 6.05], "O77": [10.21, 10.81, 1.0], "O78": [7.63, 1.3, 9.68], "O79": [8.87, 3.71, 3.67], "O80": [2.84, 9.01, 8.9], "O81": [6.82, 2.05, 3.62], "O82": [2.78, 9.19, 2.49], "O83": [6.51, 5.19, 10.09], "O84": [8.66, 3.46, 10.85], "O85": [9.91, 4.9, 1.0], "O86": [6.94, 3.88, 5.46], "O87": [0.75, 8.63, 4.77], "O88": [1.23, 1.33, 10.74], "O89": [4.13, 6.35, 1.94], "Si90": [8.7, 1.27, 6.96], "Si91": [7.29, 1.24, 2.34], "Si92": [7.84, 2.89, 4.58], "Si93": [0.51, 8.15, 11.15], "Si94": [2.66, 1.13, 6.41], "Si95": [5.55, 4.38, 11.16], "Si96": [5.65, 4.84, 5.11], "Si97": [10.5, 10.73, 8.84], "Si98": [9.23, 7.66, 5.71], "Si99": [9.9, 10.86, 2.62], "Si100": [9.46, 4.92, 11.15], "Si101": [11.31, 9.56, 4.89], "Si102": [1.93, 7.63, 8.61], "Si103": [4.38, 3.44, 7.26], "Si104": [5.5, 5.56, 2.29], "Si105": [2.92, 10.8, 1.99], "Si106": [3.04, 4.97, 9.63], "Si107": [1.69, 7.47, 5.45], "P108": [3.52, 7.93, 1.06]}}, "gap_in_hse06_ev": 5.92, "gap_in_r2scan_ev": 4.71, "levels": [{"charges": "+1/0", "above_valence_edge_in_hse06_ev": 4.98, "below_conduction_edge_in_hse06_ev": 0.94, "above_valence_edge_in_r2scan_ev": 4.11, "notes_on_hse06": ["Here a carrier lies mainly on the film's atoms beyond the defect's first neighbours at charge 0, in a trap that the film has anyway or that the defect made."]}, {"charges": "0/−1", "above_valence_edge_in_hse06_ev": 3.47, "below_conduction_edge_in_hse06_ev": 2.45, "above_valence_edge_in_r2scan_ev": 2.62, "notes_on_hse06": ["Here a carrier lies mainly on the film's atoms beyond the defect's first neighbours at charge 0, in a trap that the film has anyway or that the defect made."]}, {"charges": "+1/−1", "above_valence_edge_in_hse06_ev": 4.23, "below_conduction_edge_in_hse06_ev": 1.69, "above_valence_edge_in_r2scan_ev": 3.36}], "vertical_levels": [{"from_charge": "−1", "to_charge": "0", "above_valence_edge_in_hse06_ev": 0.9, "below_conduction_edge_in_hse06_ev": 5.02}], "states_in_hse06": [{"charge": "+1", "unpaired_electrons": 0, "lowest_of_the_charges_tried_at_fermi_levels": "below 4.23 eV", "formation_energy_in_r2scan_ev": 2.23, "correction_included_in_hse06_ev": -0.02, "bonds_of_the_added_P": "O at 1.51, O at 1.54, O at 1.55, O at 1.56 Å", "unpaired_electrons_tried_in_either_method": [0], "starts": {"HSE06": 1, "r²SCAN": 7}, "largest_force_ev_per_angstrom": 0.016, "relaxed_positions_of_atoms_that_moved_over_0.15_angstrom": {"Hf2": [5.68, 10.81, 0.26], "Hf4": [11.83, 1.97, 4.89], "Hf5": [3.84, 9.58, 4.5], "Hf9": [10.39, 3.4, 2.25], "Hf10": [7.13, 8.66, 2.9], "O19": [3.06, 6.53, 8.82], "O21": [10.68, 1.36, 3.16], "O28": [8.32, 11.04, 2.85], "O29": [1.49, 7.68, 6.98], "O32": [5.67, 3.0, 10.69], "O35": [6.14, 7.05, 2.49], "O37": [2.23, 1.0, 7.98], "O38": [5.83, 6.55, 5.35], "O41": [5.9, 9.71, 1.79], "O42": [1.77, 1.88, 5.48], "O44": [6.66, 1.35, 0.99], "O45": [4.01, 5.12, 10.7], "O46": [11.43, 2.51, 0.54], "O48": [5.74, 9.25, 4.67], "O50": [1.26, 0.13, 1.81], "O51": [11.78, 3.72, 3.66], "O53": [8.43, 1.9, 5.5], "O54": [8.69, 2.59, 7.95], "O56": [8.8, 2.21, 1.57], "O57": [3.3, 10.61, 6.0], "O58": [4.91, 4.97, 3.44], "O59": [1.7, 7.34, 0.28], "O60": [3.73, 11.14, 0.47], "O63": [4.16, 2.01, 6.61], "O66": [5.93, 3.48, 7.78], "O68": [1.63, 4.6, 10.11], "O69": [4.02, 8.01, 11.31], "O71": [3.46, -0.02, 3.15], "O73": [3.1, 7.79, 4.86], "O74": [5.7, 4.95, 0.95], "O75": [5.39, 10.14, 10.09], "O78": [7.41, 1.28, 9.8], "O79": [9.09, 3.76, 3.78], "O81": [6.88, 2.31, 3.49], "O82": [2.96, 8.91, 1.71], "O86": [6.86, 4.2, 5.18], "O89": [3.67, 6.55, 1.61], "Si91": [7.53, 1.5, 2.32], "Si92": [7.85, 3.1, 4.56], "Si94": [2.81, 1.16, 6.48], "Si95": [5.44, 4.51, 11.11], "Si96": [5.49, 5.05, 4.96], "Si104": [5.14, 5.88, 2.13], "Si105": [2.89, 10.62, 1.73], "Si106": [3.01, 4.99, 9.45], "P108": [3.14, 7.71, 0.75]}}, {"charge": "0", "unpaired_electrons": 1, "carriers": "some trapped elsewhere in the film", "formation_energy_in_r2scan_ev": 6.34, "bonds_of_the_added_P": "O at 1.50, O at 1.54, O at 1.55, O at 1.56 Å", "atoms_with_most_spin": [{"atom": "Hf7", "spin": 0.32, "from_the_added_atom_angstrom": 3.8, "bonds": "O at 2.02, O at 2.02, O at 2.12, O at 2.16, O at 2.32, O at 2.56, O at 2.77 Å"}, {"atom": "Hf6", "spin": 0.19, "from_the_added_atom_angstrom": 6.5, "bonds": "O at 1.92, O at 2.05, O at 2.09, O at 2.17, O at 2.19, O at 2.29 Å"}], "other_minima": [{"uncorrected_energy_over_this_in_hse06_ev": 0.64, "unpaired_electrons": 1, "carriers": "on or beside the defect"}, {"uncorrected_energy_over_this_in_hse06_ev": 0.86, "unpaired_electrons": 1, "carriers": "on or beside the defect"}], "unpaired_electrons_tried_in_either_method": [1], "starts": {"HSE06": 3, "r²SCAN": 18}, "largest_force_ev_per_angstrom": 0.029, "relaxed_positions_of_atoms_that_moved_over_0.15_angstrom": {"Hf2": [5.68, 10.75, 0.21], "Hf4": [11.8, 1.92, 4.93], "Hf5": [3.84, 9.52, 4.69], "Hf7": [4.78, 8.34, 9.03], "Hf9": [10.38, 3.35, 2.27], "Hf10": [7.08, 8.59, 2.89], "O18": [3.38, 3.98, 8.26], "O19": [2.97, 6.55, 8.76], "O21": [10.64, 1.32, 3.19], "O22": [12.0, 10.39, 8.59], "O28": [8.29, 11.01, 2.82], "O29": [1.43, 7.7, 6.9], "O32": [5.62, 2.99, 10.62], "O35": [6.11, 6.99, 2.43], "O37": [2.3, 1.12, 8.08], "O38": [5.83, 6.51, 5.27], "O41": [5.91, 9.65, 1.73], "O42": [1.72, 1.9, 5.57], "O43": [7.39, 8.25, 9.95], "O44": [6.63, 1.33, 0.96], "O45": [4.03, 5.17, 10.61], "O46": [11.46, 2.5, 0.59], "O50": [1.29, 0.09, 1.85], "O51": [11.77, 3.65, 3.69], "O52": [8.47, 8.31, 1.51], "O53": [8.43, 1.89, 5.48], "O55": [6.01, 9.34, 7.79], "O56": [8.79, 2.18, 1.57], "O57": [3.21, 10.64, 6.11], "O58": [4.84, 4.93, 3.38], "O59": [1.69, 7.29, 0.17], "O60": [3.75, 11.13, 0.54], "O62": [11.74, 10.96, 5.33], "O63": [4.17, 2.03, 6.59], "O66": [5.94, 3.52, 7.77], "O68": [1.64, 4.58, 10.11], "O69": [3.99, 7.99, 11.19], "O71": [3.45, -0.21, 3.23], "O73": [3.02, 7.74, 4.75], "O74": [5.65, 4.87, 0.91], "O75": [5.41, 10.1, 10.04], "O76": [4.3, 4.49, 5.89], "O78": [7.44, 1.29, 9.81], "O79": [9.06, 3.75, 3.77], "O81": [6.86, 2.27, 3.46], "O82": [2.92, 8.85, 1.61], "O86": [6.81, 4.15, 5.14], "O87": [0.6, 8.48, 4.55], "O89": [3.65, 6.51, 1.5], "Si91": [7.5, 1.46, 2.28], "Si92": [7.82, 3.07, 4.53], "Si93": [0.51, 8.14, 11.0], "Si94": [2.8, 1.2, 6.55], "Si95": [5.42, 4.5, 11.06], "Si96": [5.45, 5.02, 4.9], "Si102": [1.86, 7.7, 8.42], "Si103": [4.47, 3.51, 7.15], "Si104": [5.09, 5.83, 2.08], "Si105": [2.92, 10.52, 1.77], "Si106": [2.99, 5.02, 9.4], "Si107": [1.55, 7.39, 5.3], "P108": [3.13, 7.67, 0.63]}}, {"charge": "−1", "unpaired_electrons": 0, "carriers": "on or beside the defect", "lowest_of_the_charges_tried_at_fermi_levels": "above 4.23 eV", "formation_energy_in_r2scan_ev": 8.96, "correction_included_in_hse06_ev": 0.33, "bonds_of_the_added_P": "O at 1.61, O at 1.64, O at 1.69 Å", "other_minima": [{"uncorrected_energy_over_this_in_hse06_ev": 0.33, "unpaired_electrons": 0}], "unpaired_electrons_tried_in_either_method": [0, 2], "starts": {"HSE06": 2, "r²SCAN": 28}, "largest_force_ev_per_angstrom": 0.029, "relaxed_positions_of_atoms_that_moved_over_0.15_angstrom": {"Hf1": [8.55, 1.24, 11.38], "Hf4": [11.81, 1.96, 4.9], "Hf5": [3.9, 9.54, 4.18], "Hf7": [5.04, 8.46, 9.38], "Hf9": [10.29, 3.37, 2.26], "Hf10": [7.0, 8.57, 2.93], "Hf14": [1.88, 10.69, 9.46], "O18": [3.34, 3.71, 8.37], "O19": [2.62, 6.19, 8.51], "O20": [10.31, 0.83, 10.28], "O22": [12.04, 10.4, 8.71], "O24": [9.36, 9.8, 9.06], "O26": [1.14, 6.05, 5.21], "O28": [8.28, 10.99, 2.88], "O29": [1.42, 7.94, 7.07], "O32": [5.6, 3.12, 10.66], "O35": [5.94, 7.01, 2.55], "O37": [2.37, 0.66, 7.94], "O38": [5.72, 6.43, 5.39], "O39": [10.78, 8.28, 11.45], "O40": [10.08, 0.72, 7.44], "O41": [5.7, 9.77, 2.13], "O42": [1.73, 1.82, 5.59], "O43": [7.4, 8.34, 9.72], "O44": [6.62, 1.07, 0.91], "O45": [4.08, 5.39, 10.42], "O46": [11.4, 2.51, 0.59], "O50": [1.21, 0.21, 1.79], "O51": [11.71, 3.72, 3.68], "O53": [8.5, 1.93, 5.41], "O56": [8.68, 2.17, 1.57], "O57": [3.33, 10.56, 5.71], "O58": [4.77, 4.88, 3.46], "O59": [1.28, 7.38, 0.73], "O60": [3.63, 10.82, 0.35], "O63": [4.18, 1.89, 6.62], "O64": [7.85, 10.3, 11.2], "O66": [5.89, 3.48, 7.8], "O68": [1.76, 4.4, 10.37], "O69": [5.34, 8.4, 11.31], "O71": [3.42, 0.2, 3.07], "O74": [5.41, 5.01, 0.92], "O76": [4.22, 4.38, 5.96], "O78": [7.47, 1.36, 9.73], "O80": [2.93, 8.78, 9.08], "O81": [6.78, 2.2, 3.45], "O82": [2.8, 8.94, 2.08], "O83": [6.59, 5.29, 10.18], "O86": [6.73, 4.07, 5.15], "O87": [0.63, 8.55, 4.65], "O89": [3.38, 6.52, 1.86], "Si91": [7.41, 1.37, 2.26], "Si92": [7.75, 3.05, 4.47], "Si94": [2.85, 0.99, 6.43], "Si95": [5.37, 4.64, 11.06], "Si96": [5.36, 4.94, 4.97], "Si97": [10.51, 10.9, 8.81], "Si104": [4.88, 5.87, 2.18], "Si105": [2.83, 10.62, 1.73], "Si106": [2.94, 4.88, 9.4], "P108": [2.87, 7.72, 0.91]}}]}